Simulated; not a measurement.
{"formula": "NbCo4Ga", "space_group": "F-43m", "property": "orbital make-up of the electronic states", "method": {"name": "r²SCAN, with Löwdin's projections of the states", "program": "our DFT code", "known_error": "In our tests on 61 crystals, our DFT code and VASP agreed within 0.05 eV on a centre and 1 point on a share nine times in ten, but another choice of orbitals often changes a share by 10 to 60% of itself, and typically moves a centre by 0.1 eV, or by 0.3 for an early metal's d and 0.7 for a metal's p."}, "notes": ["Our DFT code projects the states on free atoms' orbitals, made orthogonal by Löwdin's method, and our own script averages over energy, so counts and shares are approximate.", "A shell's centre is the mean energy of the middle 80% of its filled states, over all its element's atoms, and its marks are the means around their 10% and 90% points. Its count includes its share of the bonds, so a formally empty shell has one too.", "Energies are from the Fermi level, and states are counted down to −12 eV, or −17 for Nb 4d, Ga 4s and Ga 4p. A shell may have gaps between its marks, so its centre is a mean and needn't be a level. Weight in a distant band can pull a mark far out, and the centre too.", "Densities of states are of both spins, and are converged to about 5%, except beside narrow peaks and in dips. Those at the Fermi level are averaged over about 0.1 eV, so beside a steep edge they take in its tail.", "The rest of the states lies in shells that aren't named, such as most elements' outer s, or in no orbital, as between the atoms. Most metals' empty p shells aren't projected on, so their neighbours' counts and shares take in part of that weight.", "The remaining notes are on the crystal's structure and ground state.", "r²SCAN puts the magnetic metals Cr, Fe and Co too low in energy beside many of their compounds, so one that has been made can seem unstable, most of all where that element is among its competing phases.", "r²SCAN can give a metal moments that are too large, or that the real one lacks, and can choose the wrong order."], "values": {"filled_shells": {"Nb 4d": {"electrons_per_atom": 4.4, "centre_eV": -3.01, "lower_mark_eV": -5.8, "upper_mark_eV": -0.7}, "Co 3d": {"electrons_per_atom": 7.8, "centre_eV": -2.88, "lower_mark_eV": -4.8, "upper_mark_eV": -0.9}, "Ga 4s": {"electrons_per_atom": 1.2, "centre_eV": -7.78, "lower_mark_eV": -9.3, "upper_mark_eV": -3.4}, "Ga 4p": {"electrons_per_atom": 2.7, "centre_eV": -3.91, "lower_mark_eV": -6.5, "upper_mark_eV": -0.8}}, "states_at_the_fermi_level_per_eV_per_atom": 0.89, "mean_states_per_eV_per_atom_in_ranges_from_the_fermi_level": {"−1.5 to 0 eV": 0.84, "−0.3 to 0 eV": 1.09, "0 to 0.3 eV": 0.75, "0 to 1.5 eV": 1.06}, "shares_at_the_fermi_level_percent": {"Co 3d": 87, "Nb 4d": 7, "Ga 4p": 2, "the rest": 4}, "states_at_the_fermi_level_per_eV_per_atom_of_its_element": {"Nb 4d": 0.36, "Co 3d": 1.15, "Ga 4s": 0.016, "Ga 4p": 0.13}}, "structure": {"cell": {"a": 6.693}, "sites": [["Nb", "4a", 0, 0, 0], ["Co", "16e", 0.6251, 0.6251, 0.6251], ["Ga", "4c", 0.25, 0.25, 0.25]], "relaxed_in": "r²SCAN", "starting_structure": "a calculated one from the Alexandria database"}, "ground_state": {"method": "r²SCAN", "program": "our DFT code", "energy_above_hull_meV_per_atom": 166, "magnetic_order": "ferromagnetic"}, "notes_on_the_results": {"notes": ["Within 1.5 eV of the Fermi level the density of states, per eV and atom and averaged over about 0.1 eV, is highest (1.42) at +0.80 eV. Within 1.5 eV of the Fermi level it is lowest (0.53) at −0.55 eV."]}, "run_times": {"this_property": ["Our DFT code, r²SCAN single point with density of states (6 atoms, 9×9×9 k-mesh, 17×17×17 k-mesh for the density of states, spin-polarised): 1.9 min on 4 vCPUs (Intel Xeon)."]}}